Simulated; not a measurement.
{"formula": "Tl5CrBr8", "space_group": "Cmmm", "property": "magnetic ordering temperature, exchange couplings and magnons", "method": {"name": "r²SCAN+U+rVV10 (U = 1 eV on Cr) fit to collinear orders' energies, with a classical Monte Carlo", "program": "The DFT code and UppASD 6.0.2", "known_error": "On oxides and fluorides with a U it was mostly too low, and came within a quarter of the measured ordering temperature for 7 of 9 in our first test but only 1 of 11 in a second, where it gave 0.1 to 2 times the measured one, and it was far too high for a ferromagnetic iodide."}, "notes": ["The couplings are from the energies of collinear orders, with the relaxed crystal held. 10 runs were made, in cells of up to 28 atoms. The k-meshes have 8 to 16 points.", "The Curie–Weiss temperature is much rougher than an ordering temperature, and can have the wrong sign where couplings compete.", "A coupling's neighbours are the number of such pairs that an atom of its first site has, on average.", "With the same couplings, quantum spins S would have mean-field and Curie–Weiss temperatures (S + 1)/S times as large as these classical ones.", "With a U the couplings and magnons may still be too strong. Classical spins order too low, which can hide that in the temperature.", "The values leave out spin–orbit coupling.", "The remaining notes are on the crystal's structure and ground state.", "In our tests on five chlorides and bromides, the gap in r²SCAN with a U was up to 1.5 eV too narrow.", "r²SCAN+U+rVV10 can choose the wrong magnetic order, or give one to a crystal that really has none."], "caution": "Some of these results are doubtful; see the notes after them.", "structure": {"cell": {"a": 9.174, "b": 12.782, "c": 9.185}, "sites": [["Tl", "2a", 0, 0, 0], ["Tl", "8m", 0.25, 0.25, 0.2463], ["Cr", "2d", 0, 0, 0.5], ["Br", "4i", 0, 0.2615, 0], ["Br", "4j", 0, 0.1989, 0.5], ["Br", "8o", 0.1976, 0, 0.3066]], "relaxed_in": "r²SCAN+U+rVV10 (U = 1 eV on Cr)", "starting_structure": "a calculated one, made by putting other elements into a structure from the Materials Project or the Crystallography Open Database and relaxing it with the learned potential PET-OMat"}, "values": {"neel_temperature_K": 3.0, "mean_field_temperature_K": 4.2, "curie_weiss_temperature_K": -4.2, "model_keeps_the_order": true, "magnon_bandwidth_meV": 0.72, "mean_spins_with_what_they_induce_μB": {"Cr": 3.0}, "chief_couplings": [{"pair": "Cr–Cr", "distance_Å": 7.87, "neighbours": 4, "spins": "opposed", "J_meV": -0.16}, {"pair": "Cr–Cr", "distance_Å": 9.18, "neighbours": 2, "spins": "opposed", "J_meV": -0.23}]}, "ground_state": {"method": "r²SCAN+U+rVV10", "program": "dft", "energy_above_hull_meV_per_atom": 76, "magnetic_order": "antiferromagnetic"}, "notes_on_the_results": {"notes": ["They are fitted to E = −Σ J e·e over pairs of unit vectors, so a positive J favours parallel spins. There are 3 couplings, out to 9.2 Å, which take in those of longer bonds. Of the couplings, 1 is too small to tell from none, and taken as none. The fit misses the energies by 0.04 meV per spin, where those energies span 1.1 meV per spin. So large a misfit could hide weak couplings that matter, so the results are rough.", "All of one atom's couplings add up to: Cr +1.08 meV. In such a sum each counts as positive where it favours this order. In the model, parallel spins lie 1.1 meV per spin above this order, with the structure held.", "In the model this order is stable against every small turn, so no spiral, canting or other order lies lower.", "The order's stiffness depends on distant couplings, which stand in for all longer ones, so the Monte Carlo's figure is rough.", "The magnons are from linear spin-wave theory without anisotropy, and long waves travel at 0.65 km/s in the fastest direction and 0.38 in the slowest. But the long waves depend too much on distant couplings for that to be given as a value.", "The remaining notes are on the crystal's structure and ground state.", "The spins lie 7.9 Å or more apart and hardly couple, so they would be paramagnetic at all but the lowest temperatures."]}, "run_times": {"this_property": ["r²SCAN+U+rVV10 single point, 10 runs (28 atoms, spin-polarised): from 9 s (8 k-points) to 27 s (12 k-points) on 16 vCPUs, summing to 3.0 min.", "UppASD, classical Heisenberg Monte Carlo temperature scan with the model's ground state and spin waves (2 spins and 6 couplings per cell, supercells of some thousands of spins): 15 s on 16 vCPUs (Intel Xeon).", "Together these used 51 vCPU-minutes."]}}